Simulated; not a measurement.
{"formula": "LiNO3·3H2O", "space_group": "Cmcm", "property": "Seebeck coefficient against doping and temperature", "of": {"carriers": "holes"}, "method": {"name": "Boltzmann equation at a constant relaxation time, on HSE06's bands with spin–orbit coupling, as our own script fitted them to its levels and r²SCAN's", "program": "The DFT code and BoltzTraP2 26.3.1", "known_error": "In our only tests with gaps over 1 eV in r²SCAN, on three oxides and TiCoSb, whose gaps reach 2.2 eV, it fell short of all 14 measured coefficients, typically by a third."}, "notes": ["BoltzTraP2 interpolated the bands from 45 k-points that symmetry leaves distinct, and misses further points near the edges by about 1 meV.", "Each mass is that of one parabolic band with as many holes and the same conductivity or Seebeck coefficient.", "The values without an axis are for grains of all orientations side by side.", "While one sign of carrier conducts, the coefficient depends on how the relaxation time changes with energy, and not on its length. The second set of values has scattering in proportion to the density of states, which in doped crystals missed measurements by more, nearly always falling short, and sometimes had the wrong sign.", "Doping only moves the Fermi level in the static crystal's bands, which is crude at 10²¹ per cm³. Phonon drag and polarons are left out, and whether the crystal can be so doped or so heated isn't calculated.", "The remaining notes are on the crystal's structure and ground state.", "The gap in r²SCAN+rVV10 is typically 20 to 30% too narrow, by our tests."], "caution": "Some of these results are doubtful; see the notes after them.", "structure": {"cell": {"a": 6.492, "b": 12.566, "c": 5.933}, "sites": [["Li", "4a", 0, 0, 0], ["N", "4c", 0, 0.2161, 0.25], ["H", "8f", 0, 0.3056, 0.6195], ["H", "8g", 0.186, 0.5408, 0.25], ["H", "8g", 0.2041, 0.4171, 0.25], ["O", "4c", 0, 0.3168, 0.25], ["O", "4c", 0, 0.6476, 0.25], ["O", "8f", 0, 0.1684, 0.066], ["O", "8g", 0.2152, 0.982, 0.25]], "relaxed_in": "r²SCAN+rVV10", "starting_structure": "a measured one from the Crystallography Open Database"}, "values": {"net_doping_per_cm3": [1e+18, 1e+19, 1e+20, 1e+21], "seebeck_coefficient_microvolt_per_K": {"300 K": [776, 577, 379, 183], "600 K": [813, 615, 416, 215], "900 K": [834, 636, 438, 237]}, "seebeck_coefficient_with_scattering_by_density_of_states_microvolt_per_K": {"300 K": [721, 523, 325, 137], "600 K": [788, 591, 392, 194], "900 K": [859, 663, 465, 273]}, "seebeck_coefficient_by_axis_microvolt_per_K": {"a": {"300 K": [770, 571, 373, 178], "600 K": [811, 612, 414, 213], "900 K": [823, 625, 426, 224]}, "b": {"300 K": [776, 578, 380, 184], "600 K": [813, 615, 416, 215], "900 K": [824, 625, 426, 224]}, "c": {"300 K": [778, 580, 381, 184], "600 K": [815, 617, 419, 218], "900 K": [866, 670, 472, 276]}}, "conductivity_over_relaxation_time_1e18_per_ohm_m_s": {"300 K": [0.0019, 0.019, 0.18, 1.6], "600 K": [0.001, 0.01, 0.1, 0.94], "900 K": [0.00069, 0.0069, 0.069, 0.64]}, "conductivity_over_relaxation_time_by_axis_1e18_per_ohm_m_s": {"a": {"300 K": [0.00091, 0.0091, 0.09, 0.79], "600 K": [0.00049, 0.0049, 0.048, 0.44], "900 K": [0.00032, 0.0032, 0.032, 0.3]}, "b": {"300 K": [0.0033, 0.033, 0.33, 3.0], "600 K": [0.0018, 0.018, 0.18, 1.7], "900 K": [0.0012, 0.012, 0.12, 1.1]}, "c": {"300 K": [0.0013, 0.013, 0.13, 1.2], "600 K": [0.00073, 0.0073, 0.072, 0.67], "900 K": [0.00053, 0.0053, 0.052, 0.5]}}, "fermi_level_below_the_valence_band_top_eV": {"300 K": [-0.18, -0.12, -0.06, 0.01], "600 K": [-0.42, -0.3, -0.18, -0.05], "900 K": [-0.66, -0.48, -0.3, -0.12]}, "conductivity_mass_in_electron_masses": {"300 K": [15, 15, 15, 17], "600 K": [28, 28, 28, 30], "900 K": [41, 41, 41, 44]}, "seebeck_mass_in_electron_masses": {"300 K": [8.9, 8.9, 8.8, 8.3], "600 K": [6.0, 6.0, 5.9, 5.5], "900 K": [4.7, 4.7, 4.7, 4.4]}, "highest_power_factor_over_relaxation_time_1e10_W_per_m_K2_s": {"300 K": 5.5, "600 K": 4.3, "900 K": 3.6}, "doping_at_that_power_factor_per_cm3": {"300 K": 9e+20, "600 K": 1e+21, "900 K": 1e+21}, "seebeck_coefficient_at_that_power_factor_microvolt_per_K": {"300 K": 190, "600 K": 215, "900 K": 237}, "gap_of_these_bands_eV": 5.45}, "ground_state": {"method": "r²SCAN+rVV10", "program": "dft", "energy_above_hull_meV_per_atom": 1, "magnetic_order": "none"}, "notes_on_the_results": {"notes": ["The holes are so heavy that they may hop rather than move in bands, which the calculation assumes.", "The bands are r²SCAN's, corrected by a fit to HSE06's own levels at 38 k-points. Near the edges the fit misses a point that is left out of it by about 2 meV, on average.", "The bands have a gap of 5.45 eV, against a gap of 3.95 eV in r²SCAN with spin–orbit coupling.", "Within 0.3 eV of their top, the valence bands have maxima at Γ (one valley) and at the zone-boundary point k = (0, 0, 0.5) (one valley, 0.06 eV lower). Here k is in the reciprocal axes of the conventional cell. Valleys with a barrier of under 15 meV between them count as one.", "The highest power factor is sought among the dopings of 10¹⁷ to 10²¹ per cm³ that give the coefficient the carriers' own sign, and leave the Fermi level within 0.5 eV of the gap. At 600 and 900 K it is still rising at one of those limits.", "The remaining notes are on the crystal's structure and ground state.", "Its volume ends 7% smaller than in the measured structure from which it began. The calculation leaves out thermal and zero-point expansion."]}, "run_times": {"this_property": ["r²SCAN single point (28 atoms, 48 k-points): 12 s on 4 vCPUs (AMD EPYC).", "r²SCAN single point (28 atoms, 160 k-points): 7 s on 16 vCPUs (AMD EPYC).", "r²SCAN single point with band energies (28 atoms, 48 k-points, bands at 63 k-points): 6 s on 16 vCPUs (AMD EPYC).", "r²SCAN single point with band energies (28 atoms, 48 k-points, bands at 8 k-points): 12 s on 4 vCPUs (AMD EPYC).", "r²SCAN+SOC single point with band energies, 3 runs (28 atoms, 48 k-points): from 9 s (bands at 8 k-points) to 21 s (bands at 49 k-points) on 16 vCPUs (AMD EPYC), summing to 47 s.", "Gaussian-process model of a hybrid's correction to the bands, 3 runs: 1 s each on 4 vCPUs (AMD EPYC), summing to 3 s.", "HSE06+SOC single point with band energies, 2 runs (28 atoms, 3×3×3 k-mesh, light settings): 86 s (bands at 12 k-points) and 1.7 min (bands at 18 k-points) on 16 vCPUs (AMD EPYC).", "BoltzTraP2, band interpolation and Boltzmann transport (28 atoms, 9 bands, 45 irreducible k-points): 5 s on 4 vCPUs (AMD EPYC).", "BoltzTraP2, band interpolation and search for valleys (28 atoms, 9 bands, 45 irreducible k-points): 2 s on 4 vCPUs (AMD EPYC).", "Together these used 68 vCPU-minutes."]}}